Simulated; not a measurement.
{"formula": "LaVO2(IO3)4·H2O", "space_group": "P2_1", "property": "spin–orbit splittings at the band edges", "method": {"name": "r²SCAN with spin–orbit coupling", "program": "dft", "known_error": "In our tests on 11 semiconductors with no atom heavier than tellurium, r²SCAN's split-off energies were typically 5% under the measured ones (in Carrier and Wei, arXiv:cond-mat/0403409), while its gaps are usually too narrow, and its spin splittings have had only one test against measurement (Sakano et al., arXiv:1205.3005)."}, "notes": ["The bands, and so the gap, were made self-consistent with spin–orbit coupling, with no atom moved.", "Coordinates of k are in the reciprocal axes of the conventional cell.", "The remaining notes are on the crystal's structure and ground state.", "In our tests on thirteen oxides of pentavalent V, the gap in r²SCAN was from 13% narrower than the measured one to 30% wider, and more often wider."], "caution": "The crystal's structure or ground state is in some doubt; see the notes after the results.", "values": {"r²SCAN_gap_without_the_coupling_eV": 3.19, "r²SCAN_gap_with_the_coupling_eV": 3.18, "valence_top_at": "zone-boundary point k = (0.5, 0, −0.5)", "conduction_bottom_at": "near k = (0.33, 0, −0.25)", "valence_spin_splitting_meV": 0, "valence_spin_splitting_coefficient_α_eV_Å": "under 0.05", "conduction_spin_splitting_meV": 6}, "structure": {"cell": {"a": 7.077, "b": 14.275, "c": 7.18, "beta": 116.73}, "sites": [["La", "2a", 0.0845, 0.0002, 0.4328], ["V", "2a", 0.4174, 0.3281, 0.2074], ["H", "2a", 0.2599, 0.7278, 0.3958], ["H", "2a", 0.0559, 0.722, 0.1839], ["I", "2a", 0.165, 0.8712, 0.9619], ["I", "2a", 0.2491, 0.2527, 0.6843], ["I", "2a", 0.2565, 0.5522, 0.14], ["I", "2a", 0.4672, 0.0962, 0.2361], ["O", "2a", 0.0445, 0.5964, 0.9036], ["O", "2a", 0.0539, 0.3434, 0.5727], ["O", "2a", 0.0749, 0.1553, 0.5682], ["O", "2a", 0.0947, 0.9718, 0.7897], ["O", "2a", 0.2446, 0.9345, 0.2029], ["O", "2a", 0.2111, 0.7201, 0.2458], ["O", "2a", 0.2298, 0.2462, 0.933], ["O", "2a", 0.2281, 0.43, 0.0288], ["O", "2a", 0.2672, 0.2974, 0.3147], ["O", "2a", 0.2937, 0.5292, 0.6468], ["O", "2a", 0.4066, 0.9012, 0.6294], ["O", "2a", 0.4006, 0.0949, 0.4523], ["O", "2a", 0.406, 0.7142, 0.7051], ["O", "2a", 0.4319, 0.8459, 1.0021], ["O", "2a", 0.4815, 0.5932, 0.109]], "relaxed_in": "r²SCAN", "starting_structure": "a calculated one from the Materials Project"}, "ground_state": {"method": "r²SCAN", "program": "dft", "energy_above_hull_meV_per_atom": 0, "magnetic_order": "none"}, "notes_on_the_results": {"notes": ["Without the coupling, neither edge is a threefold level that lies clear of the other bands, so no split-off energy is given.", "Spins at the valence edge: the band's two branches lie within 1 meV of each other. Near the zone-boundary point k = (0.5, 0, −0.5) they have no splitting that is linear in k, or one with a coefficient under 0.05 eV Å. The fit gives about 0.010, which is too small to be resolved here.", "Spins at the conduction edge: the band's two branches lie 6.0 meV apart. The edge is a valley away from the k-points at which time reversal makes them meet, so it has no linear coefficient.", "The remaining notes are on the crystal's structure and ground state.", "The crystal's relaxation moved far from the starting structure."]}, "run_times": {"this_property": ["r²SCAN+SOC single point with band energies (46 atoms, 18 k-points, with a search for the band edges over many further k-points): 7.3 min on 16 vCPUs (Intel Xeon)."]}}